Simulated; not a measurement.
{"formula": "Ni2NbAl", "space_group": "Fm-3m", "property": "relaxed structure and formation energy", "method": {"name": "r²SCAN", "program": "dft", "known_error": "On alloys and other crystals with few anions or none in our tests, it missed measured formation enthalpies by 0.05 eV per atom and volumes by 1.5% on average."}, "notes": ["A learned potential took the relaxation's first steps, and DFT finished it. No distortion of lower symmetry was looked for, except any that an order of spins or orbitals brings, so the crystal may be unstable against one.", "The hull is built from a list of measured and predicted phases of these elements, in the same method. Most of those were relaxed by a learned potential and then loosely by DFT, which in a few left the potential's cell as it was.", "In our tests the cohesive energies of 22 transition metals missed by 0.4 eV per atom on average, and a compound carries its elements' errors in proportion.", "The states at the Fermi level are averaged over about 0.1 eV.", "A real form can lie above another if it is made at high pressure or temperature. DFT can also misrank two forms, as r²SCAN puts rutile above anatase, and hcp Co above bcc."], "values": {"formation_energy_eV_per_atom": -0.451, "energy_above_hull_meV_per_atom": 19, "cohesive_energy_eV_per_atom": 5.28, "band_gap_eV": 0.0, "states_at_fermi_level_per_eV_per_atom": 0.54, "unenhanced_sommerfeld_coefficient_mJ_per_K2_per_mol_of_atoms": 1.28, "density_g_per_cm3": 7.49, "volume_Å3_per_atom": 13.15, "magnetic_order": "none", "dimensions_of_bonding": 3, "is_polar": false, "nearest_neighbours_Å": {"Ni–Al": 2.58, "Ni–Nb": 2.58}, "neighbours": {"Ni": "4 Nb at 2.58 Å, 4 Al at 2.58 Å and 6 Ni at 2.97 Å", "Nb": "8 Ni at 2.58 Å and 6 Al at 2.97 Å", "Al": "8 Ni at 2.58 Å and 6 Nb at 2.97 Å"}, "lowest_mixture_of_other_formulas": [{"formula": "NbNiAl", "space_group": "Imma", "share_of_atoms": 0.5, "formation_energy_eV_per_atom": -0.497, "structure_is_from": "Alexandria"}, {"formula": "NbNi3", "space_group": "Pmmn", "share_of_atoms": 0.333, "formation_energy_eV_per_atom": -0.281, "structure_is_from": "the Materials Project"}, {"formula": "NiAl", "space_group": "Pm-3m", "share_of_atoms": 0.167, "formation_energy_eV_per_atom": -0.676, "structure_is_from": "the Materials Project"}], "energy_above_that_mixture_meV_per_atom": 4}, "measured": ["Measurements find no magnetic order (quoted by Sreenivasa Reddy et al., arXiv:1603.01104, 2016).", "The measured Debye temperature is 280 K (quoted by Sreenivasa Reddy et al., Journal of Physics Condensed Matter, 2016).", "The measured electron–phonon coupling is 0.52 (quoted by Sreenivasa Reddy and Kanchana, Journal of Alloys and Compounds, 2014).", "The measured superconducting critical temperature is 2.15 K (quoted by Sreenivasa Reddy et al., arXiv:1603.01104, 2016).", "The measured Sommerfeld coefficient is 8 mJ/K² per mole of formula units (quoted by Sreenivasa Reddy et al., arXiv:1603.01104, 2016).", "Another published value of the Sommerfeld coefficient is 11.03 mJ/K² per mole of formula units (quoted by Sreenivasa Reddy et al., arXiv:1603.01104, 2016).", "Measured: Sommerfeld coefficient 2 mJ/(K²·mol of atoms) (Heusler).", "Measured: Sommerfeld coefficient 2.737 mJ/(K²·mol of atoms) (Heusler)."], "structure": {"cell": {"a": 5.948}, "sites": [["Ni", "8c", 0.25, 0.25, 0.25], ["Nb", "4a", 0, 0, 0], ["Al", "4b", 0.5, 0.5, 0.5]], "relaxed_in": "r²SCAN", "before_relaxation": {"source": "a calculated one from the Materials Project", "space_group": "Fm-3m", "cell": {"a": 5.961}, "sites": [["Ni", "8c", 0.25, 0.25, 0.25], ["Nb", "4a", 0, 0, 0], ["Al", "4b", 0.5, 0.5, 0.5]]}}, "notes_on_the_results": {"notes": ["The formation energy is relative to ferromagnetic fcc Ni, bcc Nb and fcc Al.", "The crystal lies 19 meV per atom above another structure of this formula, one from Alexandria in space group P6_3/mmc. That structure has a formation energy of −0.470 eV per atom and 13.4 Å³ per atom, and is listed with 8 atoms in its primitive cell. On its own mesh of k-points, that structure's gap is zero in r²SCAN (a full calculation may find another magnetic order).", "The relaxed crystal is itself among the listed phases, one from the Materials Project, and the Materials Project or the COD lists a sample in its space group.", "No lower state came from starting with parallel or opposed spins."]}, "run_times": {"relaxation_and_ground_state": ["r²SCAN single point, 16 runs: from 1 s (4 atoms, 9×9×9 k-mesh, light settings) to 32 s (8 atoms, 432 k-points, spin-polarised, light settings) on 4 vCPUs, summing to 3.5 min.", "r²SCAN relaxation, 2 runs (4 atoms, 4 steps): 6 s (9×9×9 k-mesh) and 27 s (16×16×16 k-mesh) on 4 vCPUs.", "r²SCAN single point with band energies (4 atoms, 1,024 k-points, bands at 145 k-points): 4 s on 4 vCPUs (AMD EPYC).", "Together these used 17 vCPU-minutes."]}}